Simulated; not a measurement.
{"formula": "CeAu2In", "space_group": "Fm-3m", "property": "surface energy and work function", "of": {"face": "(1 1 0)", "termination": "CeAu2In, with CeAu2In at 2.52 Å beneath it as cut"}, "method": {"name": "r²SCAN on a slab", "program": "dft"}, "notes": ["The cut breaks 11.2 Au–Au (3.56 Å), 11.2 Au–In (3.08 Å), 11.2 Ce–Au (3.08 Å) and 11.2 Ce–In (3.56 Å) bonds per nm², for the two new faces together.", "The slab is bare and stoichiometric. A learned potential (PET-OMat) chose its cut and starting positions, from which r²SCAN relaxed it.", "The values leave out spin–orbit coupling.", "The remaining notes are on the crystal's structure and ground state.", "r²SCAN leaves the 4f electron of trivalent Ce at the Fermi level, which can make an insulator a metal. A partly filled 4f shell has several states in r²SCAN, and a calculation can end in one that is up to 0.1 eV per atom above the lowest.", "r²SCAN can give a metal moments that are too large, or that the real one lacks, and can choose the wrong order."], "caution": "Some of these results are doubtful; see the notes after them.", "values": {"surface_energy_J_per_m2": null, "work_function_eV": null}, "structure": {"cell": {"a": 7.119}, "sites": [["Ce", "4a", 0, 0, 0], ["Au", "8c", 0.25, 0.25, 0.25], ["In", "4b", 0.5, 0.5, 0.5]], "relaxed_in": "r²SCAN", "starting_structure": "a measured one from the Crystallography Open Database", "slab": {"atoms": 24, "thickness_A": 15.1, "surface_cell": {"a": 5.03, "b": 7.12, "gamma": 90.0}}}, "ground_state": {"method": "r²SCAN", "program": "dft", "energy_above_hull_meV_per_atom": 1, "magnetic_order": "antiferromagnetic", "kind_of_order_is_decided_in_this_method": false}, "notes_on_the_results": {"notes": ["Those differ slightly, which adds to the error of any difference between the runs, and can by itself fail a check.", "The slab, or the cell that it's set against, may not have kept the crystal's state of spins and orbitals. So its figures are unreliable, and none is given as a value.", "The remaining notes are on the crystal's structure and ground state.", "One compound that might be among its lowest competing phases, Ce₂Au₃In₅ (space group Pnma, with 80 atoms in its primitive cell), went uncalculated, so the energy above the hull may be too low.", "The magnetic order is undecided, since the lowest states are too close to rank with confidence."], "on_the_method": {"known_error": "None applies, since it gives no value."}}, "run_times": {"this_property": ["The learned potential PET-OMat, first guess at the structure, which DFT may not use (8 atoms): 6 s on 4 vCPUs (AMD EPYC).", "The learned potential PET-OMat, screening and relaxations of candidate slabs, 3 runs (at most 96 atoms): from 36 s (1 face) to 2.1 min (8 faces) on 16 vCPUs, summing to 3.8 min.", "r²SCAN relaxation in a fixed cell, 4 runs (spin-polarised, cell with vacuum): from 5.7 min (16 atoms, 64 k-points, 4 steps) to 32 min (24 atoms, 40 k-points, 7 steps) on 16 vCPUs (AMD EPYC), summing to 69 min.", "r²SCAN relaxation in a fixed cell (24 atoms, 40 k-points, spin-polarised, cell with vacuum, 8 steps): 1.8 h on 32 vCPUs (AMD EPYC).", "r²SCAN single point, 3 runs (spin-polarised, cell with vacuum): from 4.8 min (16 atoms, 121 k-points) to 17 min (24 atoms, 88 k-points) on 16 vCPUs (AMD EPYC), summing to 32 min.", "r²SCAN single point, 2 runs (24 atoms, 77 k-points, spin-polarised, cell with vacuum): 49 min each on 32 vCPUs (Intel Xeon).", "r²SCAN single point, 2 runs (8 atoms, spin-polarised): 95 s (1,144 k-points) and 4.6 min (1,232 k-points) on 4 vCPUs (Intel Xeon).", "r²SCAN single point (8 atoms, 1,210 k-points, spin-polarised): 19 s on 16 vCPUs (AMD EPYC).", "r²SCAN single point, with its SCF unconverged, 2 runs (24 atoms, 77 k-points, spin-polarised, cell with vacuum): 25 to 26 min each on 16 vCPUs (AMD EPYC).", "r²SCAN relaxation in a fixed cell, with its SCF unconverged (24 atoms, 40 k-points, spin-polarised, cell with vacuum): 19 min on 16 vCPUs (AMD EPYC).", "Together these used 156 vCPU-hours.", "These runs were for 5 cuts of its faces together."]}}